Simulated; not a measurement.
{"material": "amorphous SiO₂/largely crystalline HfO₂ with an oxide layer of Ce", "family": "dipole layers between amorphous silica and largely crystalline hafnia", "design": {"dopant": "Ce", "codopant": null, "share": 50}, "added_cations_1e14_per_cm2": {"Ce": 7.26}, "method": "Learned potentials made this structure. NEP89 quenched the two films, and PET-MAD relaxed them, and then, with every mass set to 25 u, melted the middle of the stack at 5000 K, held it at 3200 K for 4.5 ps, cooled it to 1400 K in 9 ps and then to 100 K, and relaxed it. r²SCAN at 500 eV (PAW, Γ point, dipole correction) then relaxed it for up to 12 steps, towards 0.12 eV/Å. Atoms tagged 0 stayed where the potentials put them, and those tagged 2 moved as one body. The undoped stacks' and crystalline oxides' values were calculated beforehand in the DFT code, with the same PAW files. A threshold shift is the vacuum step of a blank, which is the same stack with a layer of HfO₂, less this stack's.", "check_against_measurements": "This method missed its check: for six elements, differences between mean shifts were 0.32 V off, where 0.25 was allowed and predicting no change gives 0.44. That supports a large change's direction, and not its size. The other quantities are unchecked. No measured shift was compared for Ce.", "limits": "There is no silicon channel, gate metal or fixed charge, and the layer was put at the interface by hand. The potentials have no explicit long-range electrostatics. PET-MAD's energies favour large dipoles more than r²SCAN's do, so it probably exaggerates differences between layers. The slab's free faces can set its gap. The melt's height is fixed by an assumed volume for each oxide, which the added thickness mostly repeats.", "note": "This is one small glass. Its step scatters from glass to glass by 0.6 to 1.2 V, depending on the layer, so only the mean of many is a prediction. A state's shares are as the DFT code divides it among the atoms, and another division would give other shares.", "zero_of_the_shifts": "The blank only adds HfO₂ to HfO₂, which should shift nothing, yet its vacuum step lies 0.26 ± 0.05 V from that of the stack with no layer, for an unknown cause. So the zero of these shifts is unsure by about that much, and those from the blank were mostly more negative than the measured ones.", "threshold_shift_of_all_cells_V": {"mean": -0.481, "standard_error": 0.057, "cells": 124, "mean_from_the_stack_with_no_layer": -0.22}, "r2SCAN": {"vacuum_step_hafnia_less_silica_eV": -1.128, "slab_gap_eV": 1.449, "highest_filled_state_shares": {"O": 0.95, "Si": 0.0, "Hf": 0.05, "Ce": 0.0}, "lowest_empty_state_shares": {"O": 0.04, "Si": 0.0, "Hf": 0.0, "Ce": 0.96}, "threshold_shift_V": -0.512, "largest_force_left_eV_per_angstrom": 0.311, "dopants": {"Ce": {"effective_coordination_number": 5.43, "oxygen_bond_angstrom": 2.251, "share_of_its_oxygens_on_Si": 0.26, "share_of_its_oxygens_on_Hf": 0.68}}, "Si_O_Si_bridges": 43, "oxygens_on_one_Si": 10, "O_O_bonds": 0}, "HSE06_on_that_structure": {"vacuum_step_hafnia_less_silica_eV": -1.228, "slab_gap_eV": 2.879}, "structure_from_the_learned_potentials": {"cell_angstrom": [10.5, 10.5, 29.0], "elements": "O O Si O Si O Si O O O O Si O Si O O Si O O O O O O Si O O O O Si O O O Si Si Si O O Si O O Si O Si O O Si Si O O Si O Si Si O Si Si O O O O O O O O O O O Si O O Si Si O O Hf Hf O O O Hf Hf O O O O Hf Hf O Hf O Hf Hf O O O O O O O Hf Hf O O O O O O O O O Hf Hf O O O Hf Hf O O Hf O Hf O O O O Hf O Hf Hf O Hf Hf O O O O O Hf O Hf O O O O O O Ce O O O O O Ce Ce O O O O O Ce Ce Ce Ce O Ce O O", "tags": "000011001110110101010000001100001000010110110011101011110100011001001010111221221112122122212111212211112111122112121222212221112221122212121221111111111111111111111111", "positions_angstrom": [[2.664, 7.051, 7.542], [5.564, 3.476, 8.014], [6.219, 0.589, 7.044], [2.446, 10.055, 8.954], [8.901, 4.238, 12.816], [7.094, 9.925, 10.374], [6.163, 3.412, 6.513], [1.375, 8.033, 5.509], [7.3, 8.008, 12.469], [7.075, 6.651, 10.22], [10.5, 7.238, 12.11], [8.824, 4.387, 7.331], [4.424, 8.798, 11.88], [5.063, 2.299, 11.364], [7.292, 1.156, 8.156], [1.143, 5.353, 10.559], [5.41, 6.345, 6.02], [4.092, 7.084, 9.88], [6.736, 7.254, 5.71], [0.206, 9.891, 10.265], [0.376, 8.959, 7.761], [8.032, 5.595, 8.011], [9.531, 3.603, 8.571], [0.558, 3.048, 8.593], [3.46, 4.846, 8.592], [6.916, 9.828, 6.309], [8.914, 10.006, 12.25], [6.458, 1.909, 10.601], [0.179, 8.973, 6.162], [4.008, 6.889, 5.326], [3.392, 2.081, 8.614], [5.607, 4.732, 5.696], [0.902, 3.916, 11.285], [7.649, 8.38, 6.501], [3.836, 6.4, 8.469], [9.908, 4.815, 6.191], [5.872, 1.86, 6.047], [9.917, 0.386, 11.267], [5.21, 6.528, 7.618], [1.494, 7.801, 9.906], [6.9, 6.525, 11.806], [7.77, 8.082, 8.111], [4.056, 7.262, 11.475], [9.616, 6.879, 9.666], [9.162, 8.438, 5.864], [3.307, 0.58, 7.991], [8.149, 6.82, 9.034], [9.794, 3.914, 11.53], [1.794, 3.575, 12.565], [0.934, 4.253, 6.085], [4.532, 3.542, 10.47], [4.21, 3.451, 8.877], [7.438, 0.95, 9.779], [3.975, 1.107, 11.246], [1.115, 9.169, 9.157], [7.374, 9.566, 11.929], [0.987, 2.714, 5.464], [6.074, 1.987, 15.719], [1.383, 4.032, 7.614], [1.86, 5.415, 5.452], [4.829, 0.07, 7.74], [1.157, 2.862, 10.061], [8.951, 1.256, 10.282], [2.594, 0.757, 6.536], [7.766, 3.491, 6.532], [8.353, 0.544, 15.086], [0.278, 0.039, 5.656], [2.464, 6.873, 5.922], [5.379, 2.582, 12.91], [0.528, 1.597, 7.845], [0.432, 6.797, 10.629], [1.073, 1.298, 6.315], [8.599, 3.177, 16.191], [4.874, 3.716, 20.074], [8.699, 5.66, 19.537], [2.307, 8.977, 23.254], [0.837, 8.98, 21.86], [9.876, 4.767, 13.981], [8.808, 8.988, 21.653], [2.309, 1.975, 23.253], [10.39, 9.064, 19.04], [4.957, 5.536, 17.807], [6.95, 8.616, 15.924], [1.161, 0.228, 23.674], [7.417, 5.544, 16.334], [2.308, 5.473, 23.251], [10.225, 3.726, 22.138], [5.393, 2.103, 18.193], [7.562, 5.478, 23.238], [3.606, 7.226, 23.624], [4.971, 7.227, 22.148], [3.874, 1.931, 19.442], [3.605, 0.226, 23.629], [10.111, 3.867, 20.041], [2.492, 3.371, 19.263], [9.988, 7.282, 19.963], [8.808, 1.977, 21.656], [5.162, 8.678, 18.01], [0.84, 5.476, 21.855], [4.969, 0.227, 22.15], [3.789, 5.309, 19.501], [7.977, 1.164, 18.005], [4.776, 0.171, 20.104], [2.289, 5.475, 14.636], [3.554, 8.981, 21.668], [7.378, 6.877, 18.812], [1.81, 8.93, 18.981], [2.834, 1.08, 14.024], [9.97, 0.251, 20.002], [6.083, 8.978, 21.854], [4.972, 3.726, 22.147], [0.862, 4.07, 18.309], [3.606, 3.855, 16.041], [6.086, 1.975, 21.861], [3.428, 0.363, 18.018], [10.227, 7.227, 22.136], [3.74, 9.055, 19.429], [8.858, 7.23, 23.606], [6.415, 0.225, 23.672], [7.56, 8.978, 23.239], [8.811, 5.479, 21.653], [6.282, 7.106, 17.173], [1.161, 3.727, 23.674], [8.857, 0.23, 23.616], [3.557, 1.974, 21.667], [9.862, 5.47, 17.926], [9.421, 5.074, 15.923], [4.56, 10.058, 15.548], [7.563, 1.976, 23.244], [10.223, 0.23, 22.141], [3.606, 3.723, 23.623], [9.552, 1.376, 16.526], [8.935, 2.104, 19.516], [6.086, 5.478, 21.853], [6.416, 3.731, 23.669], [1.164, 7.224, 23.669], [7.736, 3.8, 19.071], [8.856, 3.729, 23.609], [3.267, 5.893, 16.332], [3.557, 5.473, 21.667], [6.842, 1.677, 13.948], [0.839, 1.978, 21.859], [6.417, 7.229, 23.667], [2.237, 7.751, 16.092], [4.868, 6.889, 15.557], [4.367, 7.184, 20.023], [9.783, 7.039, 15.337], [5.776, 0.166, 17.154], [2.914, 8.956, 13.911], [2.297, 5.673, 18.177], [0.534, 1.044, 12.179], [2.749, 6.796, 12.253], [9.984, 9.707, 17.142], [6.538, 3.617, 17.179], [1.302, 7.167, 13.861], [10.433, 2.215, 18.194], [7.764, 5.368, 12.47], [0.725, 4.059, 16.316], [0.929, 1.312, 15.801], [0.472, 9.314, 14.397], [5.042, 8.54, 14.116], [8.994, 8.935, 14.952], [2.186, 3.151, 14.667], [2.522, 0.057, 12.275], [5.324, 6.406, 12.161], [2.134, 9.955, 15.91], [6.481, 10.337, 13.058], [8.175, 2.889, 13.28]]}, "structure_after_r2SCAN": {"cell_angstrom": [10.5, 10.5, 29.0], "elements": "O O Si O Si O Si O O O O Si O Si O O Si O O O O O O Si O O O O Si O O O Si Si Si O O Si O O Si O Si O O Si Si O O Si O Si Si O Si Si O O O O O O O O O O O Si O O Si Si O O Hf Hf O O O Hf Hf O O O O Hf Hf O Hf O Hf Hf O O O O O O O Hf Hf O O O O O O O O O Hf Hf O O O Hf Hf O O Hf O Hf O O O O Hf O Hf Hf O Hf Hf O O O O O Hf O Hf O O O O O O Ce O O O O O Ce Ce O O O O O Ce Ce Ce Ce O Ce O O", "tags": "000011001110110101010000001100001000010110110011101011110100011001001010111221221112122122212111212211112111122112121222212221112221122212121221111111111111111111111111", "positions_angstrom": [[2.664, 7.051, 7.542], [5.564, 3.476, 8.014], [6.219, 0.589, 7.044], [2.446, 10.055, 8.954], [8.861, 4.264, 12.915], [6.953, 9.99, 10.437], [6.163, 3.412, 6.513], [1.375, 8.033, 5.509], [7.265, 8.026, 12.537], [7.194, 6.669, 10.289], [10.474, 7.328, 12.065], [8.824, 4.387, 7.331], [4.802, 8.765, 11.886], [5.08, 2.325, 11.303], [7.292, 1.156, 8.156], [1.225, 5.435, 10.665], [5.41, 6.345, 6.02], [4.028, 7.076, 9.912], [6.736, 7.254, 5.71], [0.243, 9.974, 10.304], [0.376, 8.959, 7.761], [8.032, 5.595, 8.011], [9.531, 3.603, 8.571], [0.558, 3.048, 8.593], [3.46, 4.846, 8.592], [6.916, 9.828, 6.309], [8.806, 9.99, 12.216], [6.492, 2.02, 10.58], [0.179, 8.973, 6.162], [4.008, 6.889, 5.326], [3.392, 2.081, 8.614], [5.607, 4.732, 5.696], [0.862, 3.998, 11.293], [7.649, 8.38, 6.501], [3.836, 6.4, 8.469], [9.908, 4.815, 6.191], [5.872, 1.86, 6.047], [9.789, 0.369, 11.251], [5.21, 6.528, 7.618], [1.497, 7.844, 9.908], [6.924, 6.556, 11.87], [7.77, 8.082, 8.111], [4.184, 7.295, 11.502], [9.684, 6.835, 9.575], [9.162, 8.438, 5.864], [3.307, 0.58, 7.991], [8.176, 6.818, 9.029], [9.781, 4.046, 11.612], [1.779, 3.52, 12.523], [0.934, 4.253, 6.085], [4.494, 3.571, 10.466], [4.21, 3.451, 8.877], [7.38, 0.957, 9.776], [4.037, 1.094, 11.154], [1.106, 9.212, 9.172], [7.228, 9.574, 11.993], [0.987, 2.714, 5.464], [5.865, 2.359, 15.746], [1.383, 4.032, 7.614], [1.86, 5.415, 5.452], [4.829, 0.07, 7.74], [1.124, 2.91, 10.091], [8.907, 1.231, 10.21], [2.594, 0.757, 6.536], [7.766, 3.491, 6.532], [8.141, 0.907, 15.221], [0.278, 0.039, 5.656], [2.464, 6.873, 5.922], [5.221, 2.601, 12.879], [0.528, 1.597, 7.845], [0.434, 6.848, 10.607], [1.073, 1.298, 6.315], [8.262, 3.629, 16.27], [4.518, 4.271, 20.154], [8.323, 6.206, 19.619], [1.92, 9.554, 23.349], [0.449, 9.557, 21.956], [9.8, 4.664, 14.162], [8.42, 9.565, 21.748], [1.922, 2.552, 23.349], [10.043, 9.62, 19.24], [4.624, 6.058, 17.905], [6.699, 9.099, 16.118], [0.774, 0.805, 23.77], [7.147, 6.042, 16.425], [1.921, 6.05, 23.347], [9.837, 4.303, 22.234], [5.022, 2.656, 18.198], [7.174, 6.056, 23.333], [3.219, 7.803, 23.719], [4.584, 7.804, 22.243], [3.561, 2.532, 19.522], [3.218, 0.803, 23.724], [9.724, 4.457, 20.15], [2.149, 3.936, 19.346], [9.632, 7.81, 20.063], [8.42, 2.554, 21.751], [4.761, 9.165, 18.047], [0.452, 6.053, 21.95], [4.582, 0.804, 22.246], [3.446, 5.883, 19.58], [7.587, 1.687, 18.15], [4.38, 0.749, 20.169], [1.848, 5.996, 14.757], [3.166, 9.558, 21.763], [7.006, 7.43, 18.921], [1.463, 9.504, 19.057], [2.582, 1.767, 14.441], [9.615, 0.847, 20.112], [5.696, 9.556, 21.95], [4.585, 4.303, 22.243], [0.494, 4.659, 18.485], [3.304, 4.39, 16.105], [5.698, 2.552, 21.957], [3.152, 0.868, 17.98], [9.839, 7.805, 22.232], [3.384, 9.603, 19.507], [8.471, 7.808, 23.701], [6.028, 0.802, 23.768], [7.173, 9.556, 23.335], [8.424, 6.056, 21.748], [5.95, 7.6, 17.26], [0.774, 4.304, 23.77], [8.469, 0.807, 23.712], [3.17, 2.551, 21.763], [9.476, 6.012, 17.981], [9.142, 5.506, 15.971], [4.331, 10.494, 15.477], [7.176, 2.553, 23.339], [9.836, 0.807, 22.236], [3.218, 4.3, 23.719], [9.178, 1.818, 16.715], [8.543, 2.68, 19.627], [5.698, 6.056, 21.949], [6.029, 4.308, 23.764], [0.776, 7.802, 23.764], [7.365, 4.355, 19.107], [8.469, 4.306, 23.704], [2.992, 6.396, 16.376], [3.17, 6.05, 21.763], [6.669, 1.824, 14.004], [0.452, 2.556, 21.954], [6.03, 7.806, 23.763], [2.294, 8.357, 15.859], [4.685, 7.222, 15.559], [4.008, 7.75, 20.113], [9.566, 7.313, 15.151], [5.408, 0.66, 17.214], [2.581, 9.763, 13.54], [1.972, 6.26, 18.231], [0.206, 1.217, 12.236], [2.938, 7.197, 12.526], [9.534, 10.163, 17.36], [6.212, 4.111, 17.165], [1.155, 7.775, 13.801], [10.038, 2.812, 18.315], [7.791, 5.456, 12.634], [0.424, 4.585, 16.518], [0.542, 1.831, 15.975], [0.196, 9.73, 14.694], [4.594, 8.894, 14.074], [8.721, 9.28, 15.224], [1.699, 3.724, 14.879], [2.325, 1.138, 12.38], [5.351, 6.264, 12.064], [1.943, 10.609, 15.885], [6.458, 10.404, 13.189], [8.033, 2.924, 13.224]]}, "run_times": ["melt and quench of 2 cells with the learned potential PET-MAD, 64 runs (168 atoms): 2,114 to 5,692 s each on 4 vCPUs (AMD EPYC, Intel Xeon).", "r²SCAN relaxation, 128 runs (168 atoms): 595 to 18,327 s each on 16 vCPUs (AMD EPYC, Intel Xeon).", "HSE06 single point, 4 runs (168 atoms): 548 to 1,435 s each on 16 vCPUs (AMD EPYC, Intel Xeon)."]}